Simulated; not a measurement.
{"formula": "Rb2Cu3MgF12", "space_group": "R-3m", "property": "magnetic ground state among collinear orders", "method": {"name": "r²SCAN", "program": "dft", "known_error": "On oxides and halides that come out as metals without a U in our tests, it told rightly whether a magnet has a net moment or is an antiferromagnet in 25 of 44, and gave moments to 32 of 38 that have no magnetic order. Its competing phases and elements may have used any of our builds. Put on one zero, their energies agreed within 0.13 meV per atom in nine of ten, but about one magnetic run in fifty ended in another state."}, "notes": ["The moments are spins alone, and a site's is that within a sphere whose radius is about 0.4 of its atom's shortest bond.", "A label such as F1 counts that element's sites, in the structure's order.", "The polarisation is averaged over about 0.1 eV.", "Without a U, r²SCAN can turn an insulating oxide or halide with moments into a metal.", "r²SCAN can give a metal moments that are too large, or that the real one lacks, and can choose the wrong order."], "caution": "Some of these results are doubtful; see the notes after them.", "values": {"magnetic_order": "ferrimagnetic", "kind_of_order_is_decided_in_this_method": false, "net_moment_μB_per_formula_unit": 1.55, "magnetisation_T": 0.07, "site_moments_μB": {"Cu": [1.06, -1.07], "F1": [0.14, 0.0], "F2": [0.1, -0.09]}, "spin_polarisation_at_fermi_level_percent": 50, "list_of_orders": [{"order": "the ground state's order (spins opposed in 2/3 of the Cu–Cu pairs at 3.60 Å, 2/3 at 6.12 Å and 2/3 at 6.23 Å)", "energy_meV_per_magnetic_atom": -3.6}, {"order": "spins opposed in 2/3 of the Cu–Cu pairs at 3.60 Å, 1/3 at 6.12 Å and 2/3 at 6.23 Å", "energy_meV_per_magnetic_atom": -3.4}, {"order": "spins opposed in none of the Cu–Cu pairs at 3.60 Å, all at 6.12 Å and none at 6.23 Å", "energy_meV_per_magnetic_atom": -2.5}, {"order": "parallel spins", "energy_meV_per_magnetic_atom": 0}]}, "structure": {"cell": {"a": 7.206, "c": 17.245}, "sites": [["Rb", "6c", 0, 0, 0.3721], ["Cu", "9d", 0.5, 0, 0.5], ["Mg", "3a", 0, 0, 0], ["F", "18h", 0.1297, 0.8703, 0.1885], ["F", "18h", 0.1336, 0.8664, 0.9391]], "relaxed_in": "r²SCAN", "starting_structure": "a calculated one from the Alexandria database"}, "ground_state": {"method": "r²SCAN", "program": "dft", "energy_above_hull_meV_per_atom": 0}, "notes_on_the_results": {"notes": ["By their coarse meshes of k-points, the list's energies can be several meV off.", "The magnetic order is undecided, since the lowest states are too close to rank with confidence. One of them has opposed spins and no net moment, and the values are for another. Spins are opposed in 2/3 of the Cu–Cu pairs at 3.60 Å.", "This is the lowest state found from eight collinear starts. The list's distances and energies, per Cu, are from rougher runs with fewer k-points, on the structure relaxed from parallel spins. With the two compared states relaxed and with the full k-points, this state lies 11.3 meV per Cu below parallel spins. The list leaves out further states, from +0.4 up.", "In its magnetic order, a distortion strains the crystal by up to 1.0% and shifts atoms by up to 0.02 Å, which is averaged out in the structure that is given. Before that averaging, 2/3 of Cu has 6 F (2 at 1.88, 2 at 1.90 and 2 at 1.95 Å) and 1/3 has 6 F (2 at 1.86 and 4 at 1.93 Å).", "The ground state's Fermi level lies about 0.4 eV above a gap of about 0.7 eV, with 1 electron between them for every 18 atoms. It isn't a half-metal: the majority spin has a gap of 0.99 eV, but the Fermi level lies 0.07 eV above it."]}}